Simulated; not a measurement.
{"formula": "ZnV2O6", "space_group": "C2/m", "property": "core-level shift in X-ray photoemission", "of": {"line": "O 1s", "reference": "IrO₂, in space group 136"}, "method": {"name": "r²SCAN without spin–orbit coupling, with a core electron taken out of one atom in a supercell of 54 atoms, and the valence electrons relaxed (ΔSCF). Our own script subtracts the reference crystal's result", "program": "VASP 6.6.1, with our DFT code and pydefect 0.10.1 for a charged supercell's images", "known_error": "In our tests on 16 lines of oxides with a gap, 11 shifts were 0.4 to 1.5 eV above the measured ones, by 1.1 on average, and the others, which were Ti's and those of the narrow-gap Bi₂O₂Se, were up to 0.8 below them."}, "notes": ["The hole leaves the supercell charged. The screening part includes a correction of +0.46 eV for its periodic images, with the electrons' permittivity of 4.7 to 5.9 that our DFT code gives in r²SCAN.", "Counted from the valence band's top, as the known error's measurements of such crystals are too, a shift tells as much of that top as of the atom's charge. Counted from the Fermi level, as most spectra are, the line would lie higher by up to that top's real distance from the conduction band. The top is r²SCAN's, whose error differs between kinds of state, so a small shift between two crystals with unlike tops may be the functional's.", "The sites of O are numbered as the structure lists them, and a value without a site is the mean over its atoms.", "A positive shift is a higher binding energy than the reference's. The initial-state part is from the level's depth in the ground state, and the screening part is positive where the hole is screened less well than in the reference. Satellites, vibrations and surfaces are left out.", "The level's depth is from the crystal's own cell, and the screening part from two runs of the supercell with the same settings, with the hole and without. There the hole's atom is a species of its own, and the others may have softer PAW files.", "The reference was calculated at its measured structure.", "The remaining notes are on the crystal's structure and ground state.", "A measured crystal that otherwise matches it is reported with a distortion to a lower symmetry, which the calculated one lacks.", "In our tests on thirteen oxides of pentavalent V, the gap in r²SCAN was from 13% narrower than the measured one to 30% wider, and more often wider."], "structure": {"cell": {"a": 9.265, "b": 3.478, "c": 6.632, "beta": 110.34}, "sites": [["Zn", "2a", 0, 0, 0], ["V", "4i", 0.1958, 0, 0.6607], ["O", "4i", 0.0379, 0, 0.7276], ["O", "4i", 0.3059, 0, 0.4325], ["O", "4i", 0.3458, 0, 0.8888]], "relaxed_in": "r²SCAN", "starting_structure": "a calculated one from the Materials Project"}, "values": {"binding_energy_from_the_valence_band_top_eV": 528.12, "binding_energy_shift_eV": -1.88, "initial_state_part_eV": -2.84, "screening_part_eV": 0.96, "binding_energy_from_the_valence_band_top_by_site_eV": {"O1": 528.02, "O2": 528.06, "O3": 528.27}, "binding_energy_shift_by_site_eV": {"O1": -1.98, "O2": -1.94, "O3": -1.73}, "initial_state_part_by_site_eV": {"O1": -2.91, "O2": -2.96, "O3": -2.66}, "screening_part_by_site_eV": {"O1": 0.92, "O2": 1.02, "O3": 0.93}, "counted_from": "the valence band's top", "reference_counted_from": "the Fermi level"}, "ground_state": {"method": "r²SCAN", "program": "our DFT code", "energy_above_hull_meV_per_atom": 4, "magnetic_order": "none"}, "run_times": {"this_property": ["Our DFT code, r²SCAN DFPT permittivity and Born charges with their ground state (9 atoms, 200 k-points, further k-points of its own for the field's response): 6 s on 16 vCPUs (AMD EPYC).", "pydefect, image-charge correction: 2 s on 4 vCPUs (AMD EPYC).", "Its runs, timed or not, include those on its reference."]}}